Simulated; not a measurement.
{"formula": "Cu2ZnSnS4", "space_group": "I-4", "property": "surface energy and band edges", "of": {"face": "(1 1 0)", "terminations": ["CuSnS2, with S at 1.83 Å beneath it as cut", "S, with CuZn at 0.08 Å beneath it as cut"]}, "method": {"name": "r²SCAN on a slab, with HSE06 for the band edges that are marked so", "program": "dft", "known_error": "In our tests on ten faces, ionisation energies were on average 0.4 eV off in HSE06 and 0.8 in r²SCAN, and up to 1.1 and 1.7 too low (MgO), and seven faces' affinities 0.3 and 0.4 eV off on average, and up to 0.9 and 1.2; the surface energy is untested."}, "notes": ["The band edges given are the crystal's own.", "The surface stress is rough: in our test on one face of a metal, it went from 0.8 to 1.9 N/m with the mesh and the thickness.", "The cut breaks 4.8 Cu–S (2.30 Å), 2.4 Sn–S (2.44 Å) and 2.4 Zn–S (2.34 Å) bonds per nm², for the two new faces together.", "The slab's two sides differ, so its energy and stress are their means, and any pair of numbers is in the order of the terminations.", "The slab is bare and stoichiometric. A learned potential (PET-OMat) chose its cut and starting positions, from which r²SCAN relaxed it, with its middle held. A reconstruction may have been missed.", "The values leave out spin–orbit coupling.", "The remaining notes are on the crystal's structure and ground state.", "r²SCAN puts Cu's and Ag's filled d levels too high, so such a compound's gap is typically 0.6 to 1.1 eV too narrow, and can close."], "caution": "Some of these results are doubtful; see the notes after them.", "structure": {"cell": {"a": 5.414, "c": 10.821}, "sites": [["Cu", "2a", 0, 0, 0], ["Cu", "2c", 0, 0.5, 0.25], ["Zn", "2b", 0, 0, 0.5], ["Sn", "2d", 0, 0.5, 0.75], ["S", "8g", 0.2423, 0.2642, 0.3791]], "relaxed_in": "r²SCAN", "starting_structure": "a measured one from the Crystallography Open Database", "slab": {"atoms": 40, "thickness_A": 19.1, "surface_cell": {"a": 6.63, "b": 6.63, "gamma": 109.4}}}, "values": {"mean_surface_energy_J_per_m2": 0.58, "ionisation_energy_eV": [5.38, 5.68], "electron_affinity_eV": [4.9, 5.21], "ionisation_energy_hse06_eV": [5.6, 6.42], "electron_affinity_hse06_eV": [4.29, 5.11], "work_function_eV": [5.35, 5.66], "mean_tensile_surface_stress_averaged_over_directions_N_per_m": 0.4, "outer_atoms_move_out_from_slab_middle_A": [{"S": 0.05, "Cu": -0.52, "Sn": 0.15}, {"S": -0.03}]}, "measured": ["Measured on Cu2ZnSnS4 (I-4): ionisation energy 5.28 eV (single crystal, XPS).", "Measured on Cu2ZnSnS4 (I-4): work function 4.68 eV (single crystal, slight residual surface contamination, XPS)."], "ground_state": {"method": "r²SCAN", "program": "dft", "energy_above_hull_meV_per_atom": 2, "magnetic_order": "none"}, "notes_on_the_results": {"notes": ["The slab has no gap, because its faces have states of their own or charge passes between them. Moments or a larger reconstruction could open a gap and lower the energy.", "HSE06 was run on a mesh that is coarse for a slab with no gap, so its band edges are less sure.", "HSE06 changes the step in potential across the face by 0.5 eV, far more than usual, so its band edges are less sure."]}, "run_times": {"this_property": ["The learned potential PET-OMat, first guess at the structure, which DFT may not use (8 atoms): 7 s on 4 vCPUs (Intel Xeon).", "The learned potential PET-OMat, screening and relaxations of candidate slabs, 5 runs (at most 128 atoms): from 54 s (1 face) to 5.8 min (14 faces) on 16 vCPUs (AMD EPYC), summing to 13 min.", "r²SCAN single point, 26 runs: from 14 s (16 atoms, 105 k-points) to 52 min (144 atoms, 9 k-points, cell with vacuum) on 16 vCPUs, summing to 2.8 h.", "r²SCAN single point, 5 runs (8 atoms): from 12 s (225 k-points) to 29 s (255 k-points) on 4 vCPUs (AMD EPYC), summing to 97 s.", "r²SCAN single point, 2 runs (cell with vacuum): 12 min (80 atoms, 54 k-points) and 99 min (144 atoms, 25 k-points) on 32 vCPUs (AMD EPYC).", "r²SCAN relaxation in a fixed cell, 3 runs (cell with vacuum): from 1.8 min (24 atoms, 16 k-points, 4 steps) to 6.7 min (40 atoms, 36 k-points, 3 steps) on 16 vCPUs, summing to 11 min.", "HSE06 single point with band energies (8 atoms, 5×5×5 k-mesh, bands at 1 k-point): 51 s on 16 vCPUs (Intel Xeon).", "r²SCAN single point with band energies, 2 runs (8 atoms, bands at 1 k-point): 5 s (5×5×5 k-mesh) and 5 s (128 k-points) on 4 vCPUs (AMD EPYC).", "HSE06 single point (24 atoms, 16 k-points, cell with vacuum): 22 min on 16 vCPUs (Intel Xeon).", "Together these used 117 vCPU-hours.", "These runs were for 8 cuts of its faces together."]}}